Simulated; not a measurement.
{"formula": "Mg2NiPd", "space_group": "Fm-3m", "property": "orbital make-up of the electronic states", "method": {"name": "r²SCAN, with Löwdin's projections of the states", "program": "our DFT code", "known_error": "In our tests on 61 crystals, our DFT code and VASP agreed within 0.05 eV on a centre and 1 point on a share nine times in ten, but another choice of orbitals often changes a share by 10 to 60% of itself, and typically moves a centre by 0.1 eV, or by 0.3 for an early metal's d and 0.7 for a metal's p."}, "notes": ["Our DFT code projects the states on free atoms' orbitals, made orthogonal by Löwdin's method, and our own script averages over energy, so counts and shares are approximate.", "A shell's centre is the mean energy of the middle 80% of its filled states, over all its element's atoms, and its marks are the means around their 10% and 90% points. Its count includes its share of the bonds, so a formally empty shell has one too.", "Energies are from the Fermi level, and states are counted down to −12 eV. A shell may have gaps between its marks, so its centre is a mean and needn't be a level. Weight in a distant band can pull a mark far out, and the centre too.", "Densities of states are of both spins, and are converged to about 5%, except beside narrow peaks and in dips. Those at the Fermi level are averaged over about 0.1 eV, so beside a steep edge they take in its tail."], "caution": "Some of these results are doubtful; see the notes after them.", "structure": {"cell": {"a": 6.182}, "sites": [["Mg", "8c", 0.25, 0.25, 0.25], ["Ni", "4a", 0, 0, 0], ["Pd", "4b", 0.5, 0.5, 0.5]], "relaxed_in": "r²SCAN", "starting_structure": "a calculated one from the Alexandria database"}, "values": {"filled_shells": {"Ni 3d": {"electrons_per_atom": 9.1, "centre_eV": -1.55, "lower_mark_eV": -2.6, "upper_mark_eV": -1.0}, "Pd 4d": {"electrons_per_atom": 9.6, "centre_eV": -3.53, "lower_mark_eV": -4.4, "upper_mark_eV": -2.3}}, "states_at_the_fermi_level_per_eV_per_atom": 0.44, "mean_states_per_eV_per_atom_in_ranges_from_the_fermi_level": {"−1.5 to 0 eV": 0.95, "−0.3 to 0 eV": 0.35, "0 to 0.3 eV": 0.47, "0 to 1.5 eV": 0.35}, "shares_at_the_fermi_level_percent": {"Ni 3d": 33, "Pd 4d": 12, "the rest": 55}, "states_at_the_fermi_level_per_eV_per_atom_of_its_element": {"Ni 3d": 0.59, "Pd 4d": 0.21}}, "ground_state": {"method": "r²SCAN", "program": "our DFT code", "energy_above_hull_meV_per_atom": 56, "magnetic_order": "ferromagnetic", "kind_of_order_is_decided_in_this_method": false}, "notes_on_the_results": {"notes": ["Within 1.5 eV of the Fermi level the density of states, per eV and atom and averaged over about 0.1 eV, is highest (3.71) at the lower end of that range. Within 1.5 eV of the Fermi level it is lowest (0.27) at the upper end of that range.", "The rest of the states lies in shells that aren't named, such as most elements' outer s, or in no orbital, as between the atoms. At the Fermi level it is so large that the named shells are a poor description. Most metals' empty p shells aren't projected on, so their neighbours' counts and shares take in part of that weight.", "The remaining notes are on the crystal's structure and ground state.", "The magnetic order is undecided, since the lowest states are too close to rank with confidence. DFT often gives a metal weak moments that the real one lacks, so this one's may not be real."]}, "run_times": {"this_property": ["Our DFT code, r²SCAN single point with density of states (4 atoms, 10×10×10 k-mesh, 18×18×18 k-mesh for the density of states, spin-polarised): 48 s on 4 vCPUs (Intel Xeon)."]}}